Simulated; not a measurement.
{"formula": "Ba2InAlO5", "space_group": "Imma", "property": "large polarons", "method": {"name": "r²SCAN, by Fröhlich's model and Feynman's solution of it, from the band masses, the Born charges and the vibrations at Γ", "program": "dft", "known_error": "In our tests on six simple semiconductors and halides, the electrons' coupling lay within 20% of the value that follows from measurements in five (listed by Devreese, arXiv:cond-mat/0004497) and was half of it in CuCl (whose measured phonon we took from memory), and holes, edges of d or f bands and compounds of Pb, Bi or Po weren't tested."}, "notes": ["Spin–orbit coupling is left out. Where an edge is made of the levels of In, other than s levels, it can change that carrier's mass severalfold, and the other values change with the mass.", "Masses are in electron masses, at the polar phonons' energy from each band edge, and α is the Fröhlich coupling. The model leaves out short-range forces, which can trap a carrier whatever its α.", "Here k is in the reciprocal vectors of the cell that is given.", "The remaining notes are on the crystal's structure and ground state.", "The gap of an oxide of Zn, Cd, In or tetravalent Sn in r²SCAN is often half the real one."], "caution": "The crystal's structure or ground state is in some doubt; see the notes after the results.", "structure": {"cell": {"a": 5.86, "b": 15.33, "c": 6.135}, "sites": [["Ba", "8h", 0, 0.1199, 0.5138], ["In", "4a", 0, 0, 0], ["Al", "4e", 0, 0.25, 0.0803], ["O", "4c", 0.25, 0.25, 0.25], ["O", "8g", 0.25, 0.0098, 0.25], ["O", "8h", 0, 0.1504, 0.9407]], "relaxed_in": "r²SCAN", "starting_structure": "a guess, made by putting other elements into another crystal's structure, and relaxing or resizing it with learned potentials"}, "values": {"electron_frohlich_coupling": 1.81, "electron_polaron_binding_meV": 98, "electron_polaron_mass_m_e": 0.44, "hole_frohlich_coupling": null, "hole_polaron_binding_meV": null, "hole_polaron_mass_m_e": null, "mean_longitudinal_polar_phonon_meV": 53}, "ground_state": {"method": "r²SCAN", "program": "dft", "energy_above_hull_meV_per_atom": 0, "magnetic_order": "none"}, "notes_on_the_results": {"notes": ["ε∞ is 3.77 and ε₀ is 14.7, and 1/ε∞ − 1/ε₀, as a mean over directions, is 0.197. The longitudinal polar modes that screen most lie between 27 and 102 meV. One mean stands for them only roughly.", "Electrons, at Γ: the conductivity mass is 0.31, and α uses ⟨√m⟩² = 0.31. Summed over the polar modes, α is 1.81, and with a mean phonon of 53 meV the length √(ħ/2mω) is 15.2 Å. The polaron is bound by 98.2 meV, and its mass is 0.44.", "Holes, at the zone-boundary point k = (0, 1, 0): by our interpolation, one of their bands is flat, or curves the other way, in some direction, so no mass is given, and the model isn't applied.", "Each band within 0.12 eV of an edge is calculated out to 0.4 Å⁻¹ from it, and interpolated smoothly between the calculated directions. The conductivity mass is from the carriers' mean squared speed in those bands, by Boltzmann's weights. Their kT is set to two fifths of the phonons' energy, so that a parabolic band's current would be carried at that energy.", "For the coupling and the range of masses, a band is taken as a parabola in each direction, which understates α and the polaron's mass where it flattens further out. Where it doesn't reach the phonons' energy, the parabola is fitted where it comes nearest to that, and is rough. In the coupling, a split-off band counts by its Boltzmann factor at 300 K, or is left out if it's over 0.04 eV away and flat in some direction. A polaron's mass is the conductivity mass times the factor that Feynman's whole solution gives for the ellipsoid that best fits its band.", "The remaining notes are on the crystal's structure and ground state.", "Learned potentials relaxed some other structures of this formula and put them higher, and DFT didn't calculate them, so one may still be lower."]}, "run_times": {"this_property": ["r²SCAN DFPT Γ-point phonons, permittivity and Born charges with their ground state (18 atoms, 64 k-points, further k-points of its own for the field's response): 63 s on 16 vCPUs (Intel Xeon).", "r²SCAN single point with band energies, 2 runs (18 atoms, 32 k-points, bands at 56 k-points): 8 to 11 s each on 16 vCPUs (Intel Xeon).", "r²SCAN single point with band energies (18 atoms, 32 k-points, bands at 169 k-points): 84 s on 4 vCPUs (Intel Xeon).", "Together these used 27 vCPU-minutes."]}}